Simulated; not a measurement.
{"film": "Ni2Al3", "face": "Ni₂Al₃(10-11)", "precursor": "Ni(dmap)2", "co_reactants": ["Al(CH3CH(CH2)CH3)3"], "abbreviations": {"CH3CH(CH2)CH3": "isobutyl, C4H9", "Hdmap": "1-dimethylamino-2-propanol, C5H13NO", "dmap": "1-dimethylamino-2-propoxide, C5H12NO"}, "about": "A calculated cycle of thermal atomic layer deposition (ALD), in growth on one face of the film itself, so it says nothing of nucleation on another material. Its values are calculated, and use a measurement only where they say so. The precursor and the process may never have been tried, and volatility wasn't calculated. * marks an adsorbed species, (g) a gas and (s) a solid. Formulas show which atoms are joined, and no multiple bonds.", "caveat": "In rev-vdW-DF2's tests of this slab with Cl, CO and an adatom, a finer k-mesh than the energies' moved an energy of adsorption by up to 0.01 eV (0.9%), a wider cell (where the site was the same) by 0.01 eV (0.9%), and more held layers by 0.04 eV (2.9%), where the percentages are of those energies' mean size.", "series": ["Thermal ALD on Ni₂Al₃(10-11) with Al(CH3CH(CH2)CH3)3, in which the metal's precursor changes", "Thermal ALD on Ni₂Al₃(10-11) from Ni(dmap)2, in which the co-reactant changes", "Thermal ALD from Ni(dmap)2 and Al(CH3CH(CH2)CH3)3, in which the film or its face changes"], "conditions": "Ni(dmap)2 at 10 Pa for 2 s, then Al(CH3CH(CH2)CH3)3 at 100 Pa for 10 s, each followed by 5 s in vacuum.", "method": {"slab": "The slab was cut from the crystal at rev-vdW-DF2's lattice (a = 4.023, c = 4.895 Å), and is 8.5 Å thick, with its lowest 56% of atoms held and Al outermost. In rev-vdW-DF2 it had the lowest surface energy of 27 endings of 9 low-index faces that aren't polar, each in its smallest cell, at chemical potentials midway between those of the film's equilibria with its two neighbouring solids.", "dft": "Plane-wave PAW DFT in our DFT code. Each adsorbed fragment and each step was calculated alone on a slab about 11 to 14 Å wide. Learned potentials proposed poses and paths, and rev-vdW-DF2 gave the structures and the adsorbates' harmonic vibrations. r²SCAN+rVV10, optB88-vdW and RPBE are single points on those. optB88-vdW is close kin to rev-vdW-DF2, so their agreement shows little. RPBE has no dispersion, and can leave a molecule unbound on those structures, which acts as a false barrier to its landing, so its kinetics means little for bulky precursors.", "network": "The steps were listed by rule: the loss of each ligand, the scissions of small fragments, chosen transfers of H and of ligands, and the ways to volatile products. A step outside that list may be faster. A metal complex or silane that any of our cycles doses is taken only in the pose in which it lands, even where a step makes it on the face. Some have a form that is lower by 0.2 to about 2 eV, so such a step can be far too slow. A larger ligand breaks down only by the one or two routes that a rough search with the learned potential PET-MAD found easiest, and takes H in one order. That choice matters: for one Ru precursor, adding other cycles' carbon fragments cut the growth 7 to 600 times, and the precursor's own deposition thousands of times. The co-reactant by itself runs on all this cycle's steps, which depend on the precursor's ligands, so its own deposit, and whether growth counts as self-limited, can differ greatly between cycles on one face.", "rates": "Harmonic transition-state theory, on the adsorbates' own modes less a saddle's lowest, with those under 50 cm⁻¹ raised to that, and ideal gases with their full entropy. There's no tunnelling, and equivalent paths count once. Diffusion and a molecule's landing in its adsorbed state are assumed to have no barrier. An atom joins or leaves a solid, with no barrier, as a bare adatom. On a flat face a lone one usually lies well above the solid, so the last ligand may leave more easily at a real step or island. A metal atom can also do so with one of the face's O, as at a kink, and in a further run with one halogen. Either can give etching, which may or may not be real. Where DFT's layers of a compound film's own elements, or of Al or Zn, gather into islands, atoms also pass straight between those and the solids, which can speed etching as well as growth, though a step's values are a lone adatom's. Other atoms first have to leave theirs.", "simulation": "Our own mean-field rate equations, with 15 sites a nm² and nothing fitted to measurements, ran from the clean face for up to 100 cycles. Residues can go on building up for thousands, so even a growth that isn't marked as still changing may later fall, or stop. By-products never return, one with a metal, Si or B but no C or H leaves no faster than its vapour pressure in that functional allows (where it isn't also a reactant, and the calculated solids and 100 Pa of O2 can make it up; RPBE's is often many powers of ten above the others', and can give false etching), and the face keeps its structure. In a cycle, residues stay on top and block the face, and a solid that their chemical potentials favour is only noted. The precursor was also run by itself, on the steps that all its cycles on this face share, and once more with its metal's carbides, nitrides, oxides and phosphides free to grow and one atomic layer of the film within reach. Any carbon of its own can also become graphite, with no barrier, in a third such run, and in no other. In those three its own O, and its N except on a nitride, are crowded as its other fragments are. No other solid has a surface of its own, so the model can miss the growth of an oxide that ends a real window. The cycles ended sooner only where they repeated exactly, or were very slow to integrate. Any others are marked as still changing if their deposit varied by over 5% plus 0.005 atoms a nm² in the last 30, unless they swing. A swing's mean can depend on the time steps. The metal and each calculated compound of the film's two elements can grow, with no barrier to nucleation or to mixing, though a bare metal atom reaches a compound only through its pure solid, and one atomic layer of the earlier film can react in each cycle, or in the whole of a reactant's run by itself. Many windows rest on that depth. Bare foreign adatoms that are under 1e-20 a site name no solid, unless the face also holds islands of them, or bare carbon chains.", "crowding": "A fragment's binding weakens as in DFT's layers of it, or of one with the same two or more atoms other than H, and steeply beyond the densest, which a small cell can make too sharp for a large ligand. Any other, and NH3, is raised by the layer's spreading pressure times its van der Waals footprint, and if it's volatile by at most its binding. Any attraction in DFT's layers is left out, unless single atoms gather into islands. A gas with a calculated vapour pressure counts as volatile above 1e-4 Pa, a sharp switch that can itself start or stop the growth. Only this cycle's own layers lend their curves, so another cycle on this face may crowd the same fragment differently. A molecule that may lie on top of the layer takes almost no room, so one that evaporates slowly can pile up past a layer. A metal complex's saddle is raised as its reactants are, and any other by the mean of its two sides. There are no hydrogen bonds between unlike species, so NH3 and H2O are hindered too much. In 5678 of our rev-vdW-DF2 calculations of a fragment or a saddle in a layer of another, made after this rule was chosen, the mean rise was 0.52 eV, and 0.80 eV by this rule, whose mean error was 0.50 eV (77% of the rises' mean size). 40% of those layers were of O, CO, Cl or F, and 75% on pure metals. A full layer can jam, since a step's products need their whole size in it, which can give a false lack of growth. Growth can be very sensitive to those sizes: making one residue 7% smaller cut one cycle's a hundredfold, and giving fragments that differ only in H their own sizes, in place of one, moved some onsets by over 200 K, in several functionals alike. The model also assumes that H crowds only H, that bare metal atoms crowd only each other, that a co-reactant's own O, N, halogen, Si, B, Al or Zn species crowd only each other (but for O beside a halide or oxide precursor), and that all the rest crowd each other. In DFT's layers those groups do crowd each other. The assumption stands in for a real layer's defects and for reactions on top of it, so the groups' amounts can add up to more than a real face holds. One further run has a single group. Where a layer was calculated in two cells, and its lone fragment binds more strongly in the wider one than in the narrower, that gain is left out, as is any smaller repulsion."}, "checks_against_measurements": ["This model missed our pass mark against published processes (70% of each outcome right, and temperatures within 50 K, better than guessing their median and 75% in order). So did an earlier version, whose cases guided its changes. It ran at its own doses, on flat faces, and is fitted to no case, but wasn't built blind to any. Growth counted, self-limited or not, at any temperature that the paper tried, unless one foreign solid stayed favoured. The figures are rev-vdW-DF2's. Its new cases are too few for a pass. Of 6 processes that grew the metal, it grew it in 3, but all of those are just old cases with one more dose. In 6 that grew an oxide or a nitride, it grew no metal, but nothing else either. For 7 precursors, its temperatures of decomposition were a mean 219 K from the published ones (42% of the absolute temperature; +162 K with its sign), or 120 K (23%; +40 K) if their carbon can become graphite, against 85 K for guessing their median. Many of the published ones are only upper bounds, and one is disputed. On the old cases, which are no test of the changes, it grew the metal in 19 of the 24 that did (RPBE in 4, and rev-vdW-DF2 in 2 if every adsorbate crowds every other), and wrongly in 3 of the 11 that didn't. It was off by 78 K (16%; +58 K) in 18 lowest reported temperatures of growth, against 47 K for guessing, and by 267 K (50%; +255 K) in 8 of decomposition, or 126 K (24%; +37 K) with graphite, against 86 K. Temperatures outside 50 to 650 °C count as those ends, and without graphite 9 of the 15 precursors didn't decompose below 650 °C. Most of the processes that grew the metal burn the ligands of Ru, Rh or Ir, and none confirms the model's growth from a chloride, or of a silicide or an aluminide.", "The model also missed our pass mark on published processes for Co, Cu, Ni, Pt, W and four nitrides, with no silicide or aluminide among them. They were listed beforehand, but the model was then changed after runs on closely related cycles, and a few weren't calculated. In rev-vdW-DF2 it grew the metal in 13 of 15 that did (7 if every adsorbate crowds every other, and 4 in RPBE), though two of those were only a Cu precursor's own decomposition. The count stayed at 13 until more of nitrogen's steps were added, which made it 14, but that came after these results had been seen, so the gain is no test. It grew the metal in just 2 of 12 more that had been set aside as poorer tests. It grew a conducting nitride in 2 of 10 that did, and only from 450 °C. Of 28 that gave an oxide, another nitride or nothing, it wrongly grew the conductor in 11 (4 with that crowding), and nothing in 14. With O₂ or O₃ as the only co-reactant, all 12 processes of Co, Cu, Ni and W really gave oxides, but it gave the metal in 7. It was off by a mean 122 K (23% of the absolute temperature; +89 K with its sign) in 11 lowest reported temperatures of growth, most of all on the nitrides, against 79 K for guessing their median. In 11 temperatures of decomposition, many only bounds and none on Cu or Ni, it was off by 264 K (51%; +264 K), or 135 K (26%; +84 K) with graphite, against 66 K. Those figures count as 650 °C the 2 that didn't grow below that, and the 7 that didn't decompose (1 with graphite).", "Every one was too far uphill in every method, so the methods' spread doesn't show this error. VASP repeated three of them in all but RPBE, and was a further 0.05 to 0.36 eV uphill (2% to 13% of the error). In rev-vdW-DF2, 93 differences between them of over 0.3 eV (5.1 on average) were 15% off, and 95% had the right sign. So rev-vdW-DF2 missed our pass mark (0.5 eV and 15%). For 3 that burn two precursors' ligands, the mean absolute error was 5.53 eV (8.9% of the mean size) in rev-vdW-DF2, 4.46 (7.1%) in r²SCAN+rVV10, 5.67 (9.1%) in optB88-vdW and 4.88 (7.8%) in RPBE. So rev-vdW-DF2 missed our pass mark (the same).", "Against 15 barriers of small molecules on Ru, Rh, Ir and NiAl, derived from measurements (three are those of functionals that match molecular beams, one of them RPBE), the mean absolute error was 0.41 eV (46% of the mean size) in rev-vdW-DF2, 0.50 (55%) in r²SCAN+rVV10, 0.35 (39%) in optB88-vdW and 0.16 (18%) in RPBE. On average rev-vdW-DF2 put the 7 from the gas 0.56 eV (77%) too low, the 5 splittings on the surface 0.29 eV (31%) too low and the 3 recombinations 0.28 eV (22%) too high. In rev-vdW-DF2, 29 differences between them of over 0.2 eV (0.87 on average) were 58% off, and 86% had the right sign. So rev-vdW-DF2 missed our pass mark (0.2 eV and 25%, with differences under 50% off and 85% right in sign). RPBE met it. Trends between faces are barely tested. No measured case had a halogen, a precursor or a large ligand, or was on Mo or a silicide.", "Against 9 binding energies of H, O and small molecules on Ru, Rh and Ir, derived from measurements, the mean absolute error was 0.33 eV (29% of the mean size) in rev-vdW-DF2, 0.49 (43%) in r²SCAN+rVV10, 0.33 (29%) in optB88-vdW and 0.29 (25%) in RPBE. In rev-vdW-DF2, all of them were too strong. RPBE's error is mostly that of NH₃ and two alkanes, which it binds too weakly or not at all. In rev-vdW-DF2, 7 differences between them of over 0.2 eV (0.61 on average) were 25% off, and 100% had the right sign. So rev-vdW-DF2 missed our pass mark (0.2 eV and 25%, with differences under 50% off and 85% right in sign). Trends between faces are barely tested. No measured case had a halogen, a precursor or a large ligand, or was on Mo or a compound."], "this_network": {"fragments": 92, "steps": {"with a saddle": 142, "with no saddle on their lowest proposed path": 1}, "layers": 20}, "how_steps_are_given": "Each functional's list is the reaction energy and the barrier (electronic, in eV), and log10 of the rate constant per second at 200, 300 and 400 °C. All are for the bare face, and count from reactants that lie apart, so crowding changes them. A rate is the constant times each reactant's coverage, and a landing's is for one site at its dose's pressure. The bonds and the prefactor are rev-vdW-DF2's, and the prefactor goes with the electronic barrier at 300 °C. The lists of fastest steps rank only scissions, chosen transfers and desorption, and not additions or most other reverse steps, which may be faster.", "cycle": {"simulation": "rev-vdW-DF2's at 225 °C", "outcome": "growth, with solid C favoured; a dose converts or removes nearly all of the main solid within reach, so the amounts may depend on that assumed depth; the co-reactant by itself, from the clean face, goes on depositing its own metal", "its mean cycle's balance for each Ni atom, to two figures, without traces but with side reactions, which an endless supply of gas can make huge": "Ni(dmap)2(g) + 2.7 Al(CH3CH(CH2)CH3)3(g) → 0.31 Ni2Al3(s) + 0.036 Ni3Al4(s) + 0.27 NiAl(s) + 1.4 Al(CH3CH(CH2)CH3)2(dmap)(g) + 0.63 CH3N(CH3)CH2C(CH3)O(g) + 5.4 CH3C(CH2)CH3(g) + 3 H2(g)", "route": "One closed route along that cycle's net flows, for one unit of Ni2Al3. Others run beside it, so its net reaction needn't be the balance.", "net": {"reaction": "2 Ni(dmap)2(g) + 7 Al(CH3CH(CH2)CH3)3(g) → Ni2Al3(s) + 4 Al(CH3CH(CH2)CH3)2(dmap)(g) + 13 CH3C(CH2)CH3(g) + 13/2 H2(g)", "electronic energy, and free energy at 200, 300 and 400 °C with each gas at 1 bar, in eV": {"rev-vdW-DF2": [-2.24, -13.97, -16.04, -18.12], "r²SCAN+rVV10": [-1.25, -12.98, -15.05, -17.14], "optB88-vdW": [-1.97, -13.7, -15.77, -17.85], "RPBE": [-4.16, -15.89, -17.96, -20.04]}, "agreement": "The functionals agree on the sign at 300 °C, where they differ by up to 2.91 eV, or 18% of its mean size.", "by_other_methods": {"about": "Enthalpy at 298 K, partly from measurement. The gases and the solid's free atoms are in each method, in Gaussians, with rev-vdW-DF2's vibrations. The atoms condense by their elements' measured enthalpies of sublimation (CRC Handbook, 2000), and a compound forms from its elements in rev-vdW-DF2. It has no spin–orbit coupling, whose lowering of a heavy atom would put deposition further downhill. No rate or simulation uses it. Against the tabulated enthalpies of 12 reductions of gaseous halides and oxides by H₂, the mean absolute error was 0.46 eV (20% of the mean size) in ωB97M-V, 0.55 (23%) in ωB97M(2) and 0.35 (15%) in CCSD(T). So ωB97M-V missed our pass mark (0.5 eV and 15%). On the 26 reactions by which the slabs' methods were checked, the mean absolute error was 0.72 eV (21% of the mean size) in ωB97M-V, 0.85 (25%) in ωB97M(2) and 0.32 (9.4%) in CCSD(T). On the 3 that burn ligands, the mean absolute error was 1.68 eV (2.7% of the mean size) in ωB97M-V, 1.68 (2.7%) in ωB97M(2) and 0.32 (2.1%) in CCSD(T) (on the 1 that gave a value). No scored case had Rh or Ir. The double hybrid ωB97M(2) can break down on Ni and Co complexes: it gives 4.0 eV for Ni(CO)4 → Ni + 4 CO, over twice CCSD(T)'s 1.9. No scored case had Co.", "enthalpy_at_25_°C_eV": {"CCSD(T)": -2.52, "ωB97M-V": -3.05, "ωB97M(2)": -1.23}}}, "doses": [{"dose": "Ni(dmap)2", "sum": "6 Ni2Al3(s) + 2 Ni(dmap)2(g) → 14 NiAl(s) + 4 Al(dmap)*", "steps": [{"step": "Ni(dmap)2(g) → Ni(dmap)2*", "times": "2", "rev-vdW-DF2": [-5.39, 0.0, 3.7, 3.7, 3.6], "r²SCAN+rVV10": [-5.49, 0.0, 3.7, 3.7, 3.6], "optB88-vdW": [-5.6, 0.0, 3.7, 3.7, 3.6], "RPBE": [-3.44, 0.0, 3.7, 3.7, 3.6]}, {"step": "Ni(dmap)2* → Ni(dmap)* + dmap*", "times": "2", "rev-vdW-DF2": [-0.92, 0.33, 9.7, 10.3, 10.7], "r²SCAN+rVV10": [-0.83, 0.47, 8.2, 9.1, 9.7], "optB88-vdW": [-0.9, 0.3, 10.0, 10.6, 11.0], "RPBE": [-1.13, 0.45, 8.4, 9.3, 9.8], "log10_prefactor": 13.2}, {"step": "Ni(dmap)* → Ni* + dmap*", "times": "2", "rev-vdW-DF2": [0.2, 0.8, 4.0, 5.5, 6.5], "r²SCAN+rVV10": [0.34, 0.9, 3.0, 4.6, 5.8], "optB88-vdW": [0.18, 0.79, 4.1, 5.5, 6.6], "RPBE": [0.25, 0.94, 2.4, 4.2, 5.4], "log10_prefactor": 12.5}, {"step": "Ni* → Ni(s)", "times": "2", "reaction_energy_eV": {"rev-vdW-DF2": 0.06, "r²SCAN+rVV10": -0.2, "optB88-vdW": 0.13, "RPBE": 0.2}}, {"step": "Ni2Al3(s) → 2 NiAl(s) + Al*", "times": "6", "reaction_energy_eV": {"rev-vdW-DF2": 0.41, "r²SCAN+rVV10": 0.47, "optB88-vdW": 0.44, "RPBE": 0.33}}, {"step": "Al* + dmap* → Al(dmap)*", "times": "4", "note": "Its top is the highest of several saddles.", "rev-vdW-DF2": [0.38, 1.12, 1.8, 3.8, 5.3], "r²SCAN+rVV10": [0.38, 1.22, 0.7, 3.0, 4.5], "optB88-vdW": [0.39, 1.09, 2.1, 4.1, 5.5], "RPBE": [0.24, 0.97, 3.4, 5.1, 6.4], "log10_prefactor": 13.6}, {"step": "1/3 Ni(s) + Al* → 1/3 NiAl3(s)", "times": "6", "reaction_energy_eV": {"rev-vdW-DF2": -0.47, "r²SCAN+rVV10": -0.54, "optB88-vdW": -0.41, "RPBE": -0.43}}, {"step": "1/2 NiAl3(s) → 1/2 NiAl(s) + Al*", "times": "4", "reaction_energy_eV": {"rev-vdW-DF2": 0.09, "r²SCAN+rVV10": 0.14, "optB88-vdW": 0.04, "RPBE": 0.05}}]}, {"dose": "Al(CH3CH(CH2)CH3)3", "sum": "14 NiAl(s) + 7 Al(CH3CH(CH2)CH3)3(g) + 4 Al(dmap)* → 7 Ni2Al3(s) + 4 Al(CH3CH(CH2)CH3)2(dmap)(g) + 13 CH3C(CH2)CH3(g) + 13/2 H2(g)", "steps": [{"step": "Al(CH3CH(CH2)CH3)3(g) → Al(CH3CH(CH2)CH3)3*", "times": "7", "rev-vdW-DF2": [-1.48, 0.0, 4.8, 4.7, 4.7], "r²SCAN+rVV10": [0.0, 4.8, 4.7, 4.7], "optB88-vdW": [0.0, 4.8, 4.7, 4.7], "RPBE": [0.3, 0.3, -4.6, -3.9, -3.4]}, {"step": "Al(CH3CH(CH2)CH3)3* → Al(CH3CH(CH2)CH3)2* + CH3CH(CH2)CH3*", "times": "7", "rev-vdW-DF2": [-0.86, 0.03, 12.5, 12.5, 12.5], "r²SCAN+rVV10": [-0.91, 0.06, 12.1, 12.3, 12.3], "optB88-vdW": [-0.84, 0.03, 12.5, 12.5, 12.6], "RPBE": [-1.04, 0.01, 12.7, 12.7, 12.7], "log10_prefactor": 12.8}, {"step": "Al(CH3CH(CH2)CH3)2* → Al(CH3CH(CH2)CH3)* + CH3CH(CH2)CH3*", "times": "7", "rev-vdW-DF2": [-0.65, 0.12, 11.0, 11.2, 11.4], "r²SCAN+rVV10": [-0.63, 0.15, 10.7, 11.0, 11.2], "optB88-vdW": [-0.69, 0.11, 11.1, 11.3, 11.5], "RPBE": [-0.82, 0.0, 12.4, 12.4, 12.4], "log10_prefactor": 12.3}, {"step": "Al(CH3CH(CH2)CH3)* → Al* + CH3CH(CH2)CH3*", "times": "7", "rev-vdW-DF2": [-0.24, 0.86, 3.9, 5.4, 6.6], "r²SCAN+rVV10": [-0.2, 0.96, 2.8, 4.6, 5.8], "optB88-vdW": [-0.24, 0.92, 3.2, 4.9, 6.1], "RPBE": [-0.1, 1.02, 2.2, 4.1, 5.4], "log10_prefactor": 13.0}, {"step": "Al(dmap)* + CH3CH(CH2)CH3* → Al(CH3CH(CH2)CH3)(dmap)*", "times": "4", "rev-vdW-DF2": [0.03, 0.8, 2.8, 4.2], "r²SCAN+rVV10": [0.01, 1.02, 1.1, 3.0, 4.4], "optB88-vdW": [-0.02, 1.08, 0.4, 2.5, 3.9], "RPBE": [0.13, 1.36, -2.5, 0.1, 1.9], "log10_prefactor": 12.0}, {"step": "Al(CH3CH(CH2)CH3)(dmap)* + CH3CH(CH2)CH3* → Al(CH3CH(CH2)CH3)2(dmap)*", "times": "4", "rev-vdW-DF2": [0.3, 1.02, 0.7, 2.6, 4.0], "r²SCAN+rVV10": [0.33, 1.06, 0.2, 2.2, 3.6], "optB88-vdW": [0.26, 1.03, 0.6, 2.5, 3.9], "RPBE": [0.66, 1.28, -2.0, 0.4, 2.0], "log10_prefactor": 11.6}, {"step": "Al(CH3CH(CH2)CH3)2(dmap)* → Al(CH3CH(CH2)CH3)2(dmap)(g)", "times": "4", "rev-vdW-DF2": [2.47, 2.47, -6.5, -2.0, 1.1], "r²SCAN+rVV10": [2.53, 2.53, -7.2, -2.6, 0.7], "optB88-vdW": [2.65, 2.65, -8.5, -3.6, -0.2], "RPBE": [0.39, 0.39, 13.0, 13.1, 13.1], "log10_prefactor": 19.7}, {"step": "CH3CH(CH2)CH3* → CH3C(CH2)CH3* + H*", "times": "13", "rev-vdW-DF2": [-0.17, 0.89, 4.6, 6.1, 7.2], "r²SCAN+rVV10": [-0.14, 0.95, 4.0, 5.6, 6.7], "optB88-vdW": [-0.22, 0.88, 4.8, 6.2, 7.3], "RPBE": [-0.02, 0.94, 4.1, 5.7, 6.8], "log10_prefactor": 14.0}, {"step": "CH3C(CH2)CH3* → CH3C(CH2)CH3(g)", "times": "13", "rev-vdW-DF2": [1.48, 1.48, 2.0, 4.7, 6.6], "r²SCAN+rVV10": [1.55, 1.55, 1.3, 4.1, 6.1], "optB88-vdW": [1.56, 1.56, 1.3, 4.1, 6.0], "RPBE": [0.64, 0.64, 11.0, 12.1, 12.9], "log10_prefactor": 17.8}, {"step": "2 NiAl(s) + Al* → Ni2Al3(s)", "times": "7", "reaction_energy_eV": {"rev-vdW-DF2": -0.41, "r²SCAN+rVV10": -0.47, "optB88-vdW": -0.44, "RPBE": -0.33}}, {"step": "2 H* → H2*", "times": "13/2", "rev-vdW-DF2": [0.8, 2.4, 4.2, 5.6], "r²SCAN+rVV10": [0.92, 1.19, 0.9, 3.0, 4.5], "optB88-vdW": [0.87, 1.13, 1.5, 3.5, 5.0], "RPBE": [0.73, 2.3, 4.2, 5.6], "log10_prefactor": 13.4}, {"step": "H2* → H2(g)", "times": "13/2", "rev-vdW-DF2": [0.05, 0.05, 11.5, 11.4, 11.3], "r²SCAN+rVV10": [0.05, 0.05, 11.5, 11.4, 11.3], "optB88-vdW": [0.06, 0.06, 11.3, 11.3, 11.2], "RPBE": [-0.01, 0.0, 12.1, 11.9, 11.8], "log10_prefactor": 11.8}]}]}, "competing_reactions": {"fastest_steps_of_each_reactant_and_ligand": {"Ni(dmap)2*": [{"step": "Ni(dmap)2* → Ni(dmap)* + dmap*", "values": "as above"}, {"step": "Ni(dmap)2* → Ni(CH3N(CH3)CH2C(CH3)O)(dmap)* + H*", "rev-vdW-DF2": [0.22, 1.42, 0.5, 2.9, 4.5], "r²SCAN+rVV10": [0.25, 1.42, 0.6, 2.9, 4.6], "optB88-vdW": [0.17, 1.41, 0.7, 3.0, 4.6], "RPBE": [0.52, 1.49, -0.2, 2.3, 4.0], "log10_prefactor": 15.4}, {"step": "Ni(dmap)2* + H* → Ni(dmap)* + Hdmap*", "rev-vdW-DF2": [0.8, 1.86, -5.8, -2.4, 0.0], "r²SCAN+rVV10": [0.94, 2.07, -8.0, -4.2, -1.6], "optB88-vdW": [0.95, 1.97, -6.9, -3.4, -0.8], "RPBE": [0.49, 1.87, -6.0, -2.6, -0.2], "log10_prefactor": 13.9}, {"step": "Ni(dmap)2* → Ni(dmap)2(g)", "rev-vdW-DF2": [5.39, 5.39, -37.8, -28.0, -21.1], "r²SCAN+rVV10": [5.49, 5.49, -38.9, -28.9, -21.8], "optB88-vdW": [5.6, 5.6, -40.1, -29.8, -22.6], "RPBE": [3.44, 3.44, -17.0, -10.8, -6.4], "log10_prefactor": 19.4}], "Al(CH3CH(CH2)CH3)3*": [{"step": "Al(CH3CH(CH2)CH3)3* → Al(CH3CH(CH2)CH3)2* + CH3CH(CH2)CH3*", "values": "as above"}, {"step": "Al(CH3CH(CH2)CH3)3* → Al(CH3CH(CH2)CH3)3(g)", "rev-vdW-DF2": [1.48, 1.48, 3.4, 6.1, 7.9], "r²SCAN+rVV10": [2.2, 5.1, 7.1], "optB88-vdW": [2.4, 5.3, 7.2], "RPBE": [-0.3, 0.0, 13.0, 13.1, 13.1], "log10_prefactor": 19.1}], "dmap*": [{"step": "dmap* → CH3CHCH2N(CH3)CH3* + O*", "rev-vdW-DF2": [-1.6, 1.25, 1.2, 3.4, 4.9], "r²SCAN+rVV10": [-1.72, 1.27, 1.0, 3.2, 4.8], "optB88-vdW": [-1.67, 1.22, 1.6, 3.7, 5.2], "RPBE": [-1.5, 1.42, -0.6, 1.9, 3.7], "log10_prefactor": 14.4}, {"step": "dmap* → CH3N(CH3)CH2C(CH3)O* + H*", "rev-vdW-DF2": [-0.05, -1.5, 1.1, 3.0], "r²SCAN+rVV10": [-0.04, 1.66, -2.4, 0.4, 2.3], "optB88-vdW": [-0.12, -1.7, 1.0, 2.9], "RPBE": [0.05, 1.6, -1.8, 0.9, 2.8], "log10_prefactor": 15.0}], "CH3CH(CH2)CH3*": [{"step": "CH3CH(CH2)CH3* → CH3C(CH2)CH3* + H*", "values": "as above"}]}, "the_precursor_alone": {"about": "One dose and purge of the precursor on the clean face at 400 °C, in rev-vdW-DF2's simulation.", "gases_given_off_less_taken_up_per_nm2": {"CH3N(CH3)CH2C(CH3)O(g)": 8100, "H2(g)": 4100, "Ni(dmap)2(g)": -4100, "CH3CHCHN(CH3)CH3(g)": 9.1, "CH3NCH2(g)": 2.1, "CH3CHCH2(g)": 1.9, "Hdmap(g)": 0.79}, "left_on_each_nm2": {"Ni*": 12, "O*": 11, "CH2CC*": 0.2, "CH3NCH*": 0.18, "CH*": 0.1, "CHCHCH*": 0.098}, "one_of_its_routes": "Ni(dmap)2(g) → Ni(s) + 2 CH3N(CH3)CH2C(CH3)O(g) + H2(g)", "steps": [{"step": "Ni(dmap)2(g) → Ni(dmap)2*", "values": "as above"}, {"step": "Ni(dmap)2* → Ni(dmap)* + dmap*", "values": "as above"}, {"step": "Ni(dmap)* → Ni(CH3N(CH3)CH2C(CH3)O)* + H*", "times": "2", "rev-vdW-DF2": [0.43, 1.5, -0.5, 1.9, 3.7], "r²SCAN+rVV10": [0.46, 1.49, -0.5, 1.9, 3.7], "optB88-vdW": [0.37, 1.47, -0.3, 2.1, 3.8], "RPBE": [0.55, -1.5, 1.1, 3.0], "log10_prefactor": 15.1}, {"step": "Ni(CH3N(CH3)CH2C(CH3)O)* → Ni* + CH3N(CH3)CH2C(CH3)O*", "times": "2", "rev-vdW-DF2": [-0.29, 3.9, 5.3, 6.3], "r²SCAN+rVV10": [-0.16, 0.85, 3.1, 4.7, 5.8], "optB88-vdW": [-0.31, 0.81, 3.6, 5.0, 6.1], "RPBE": [-0.24, 0.99, 1.7, 3.5, 4.7], "log10_prefactor": 12.2}, {"step": "Ni* + dmap* → Ni(dmap)*", "rev-vdW-DF2": [-0.2, 0.61, 6.4, 7.5, 8.3], "r²SCAN+rVV10": [-0.34, 0.56, 6.9, 7.9, 8.6], "optB88-vdW": [-0.18, 0.62, 6.3, 7.4, 8.2], "RPBE": [-0.25, 0.69, 5.4, 6.7, 7.6], "log10_prefactor": 12.8}, {"step": "CH3N(CH3)CH2C(CH3)O* → CH3N(CH3)CH2C(CH3)O(g)", "times": "2", "rev-vdW-DF2": [3.17, 3.17, -12.5, -6.8, -2.8], "r²SCAN+rVV10": [3.34, 3.34, -14.4, -8.3, -4.1], "optB88-vdW": [3.31, 3.31, -14.0, -8.0, -3.8], "RPBE": [1.73, 1.73, 2.8, 5.8, 7.9], "log10_prefactor": 21.1}, {"step": "2 H* → H2*", "values": "as above"}, {"step": "H2* → H2(g)", "values": "as above"}, {"step": "Ni* → Ni(s)", "values": "as above"}]}, "by_thermodynamics": {"about": "Each reactant's most favourable overall reaction by itself or with the film, whatever its rate, among the calculated solids and this network's gases, by rev-vdW-DF2's free energy at 300 °C.", "Ni(dmap)2": {"reaction": "13/3 Ni2Al3(s) + Ni(dmap)2(g) → 2/3 Al2O3(s) + 29/3 NiAl(s) + 2 AlN(s) + 4 C(s) + 6 CH4(g)", "electronic energy, and free energy at 200, 300 and 400 °C with each gas at 1 bar, in eV": {"rev-vdW-DF2": [-15.43, -19.27, -19.95, -20.61], "r²SCAN+rVV10": [-16.45, -20.3, -20.97, -21.64], "optB88-vdW": [-15.83, -19.67, -20.35, -21.01], "RPBE": [-14.55, -18.4, -19.07, -19.74]}, "agreement": "The functionals agree on the sign at 300 °C, where they differ by up to 1.90 eV, or 9% of its mean size."}, "Al(CH3CH(CH2)CH3)3": {"reaction": "Al(CH3CH(CH2)CH3)3(g) → 1/4 Al4C3(s) + 9/2 C(s) + 27/4 CH4(g)", "electronic energy, and free energy at 200, 300 and 400 °C with each gas at 1 bar, in eV": {"rev-vdW-DF2": [-2.94, -6.81, -7.52, -8.21], "r²SCAN+rVV10": [-3.08, -6.95, -7.65, -8.34], "optB88-vdW": [-2.96, -6.83, -7.54, -8.23], "RPBE": [-3.07, -6.94, -7.64, -8.34]}, "agreement": "The functionals agree on the sign at 300 °C, where they differ by up to 0.13 eV, or 2% of its mean size."}}, "decomposition_in_the_gas": {"method": "Single points in Gaussian bases in our DFT code, on PBE0-D3(BJ) structures, for the single steps that a search with the learned potential OrbMol-v2 found likeliest. Saddles have transition-state theory's rates, and bonds that break without one a ceiling, from rejoining at every collision. The rates are for 10 Pa of the vapour in 100 Pa of N2, and are forward ones alone, so less is lost where the products rejoin. Surfaces, chains and routes of several steps aren't counted, and can be far faster. Against 5 measured rates of silanes' and aluminium alkyls' eliminations at high pressure, the rates were off by a mean factor of 18.1 in ωB97M-V, 19.8 in PBE0-D3(BJ) and 86.0 in r²SCAN-D4. As free-energy barriers, in ωB97M-V, 8 differences between them of over 0.2 eV (0.68 on average) were 29% off, and 100% had the right sign. So ωB97M-V missed our pass mark (tenfold, with differences under 50% off and 85% right in sign). No transition metal's rate was checked, nor the slowing at low pressure. These rates aren't in the simulation.", "Ni(dmap)2": {"fastest_at_400_°C": "Ni(dmap)2 → NiH(dmap) + CH3N(CH3)CH2C(CH3)O", "doubts": ["Some of these results are doubtful; see the notes after them."], "log10 of the calculated channels' forward rate per second at 200, 300 and 400 °C": {"ωB97M-V": [-4.7, -1.4, 0.9], "PBE0-D3(BJ)": [-3.3, -0.3, 1.9], "r²SCAN-D4": [-3.3, 0.2, 2.5], "ωB97M(2)": [-8.7, -3.2, 0.1], "CCSD(T)": [-6.8, -1.6, 0.8]}, "notes_on_the_results": {"doubts": ["The total lacks Ni(dmap)2 → Ni(dmap)(CH3) + CH3N(CH3)CH2CHO, which has no rate but may be faster.", "The fastest channel, Ni(dmap)2 → NiH(dmap) + CH3N(CH3)CH2C(CH3)O, needs a change of spin, so its real rate may be lower by many powers of ten.", "ωB97M-V's energy of Ni(dmap)2 → NiH(dmap) + CH3N(CH3)CH2C(CH3)O is 44 kJ/mol below CCSD(T)'s 293 (both electronic), so the main value is unsure.", "The energy of Ni(dmap)2 → NiH(dmap) + CH3N(CH3)CH2C(CH3)O by ωB97M(2) lies 49 kJ/mol outside the other functionals' 243 to 262 (all electronic). Either side may be wrong."]}}, "Al(CH3CH(CH2)CH3)3": {"fastest_at_400_°C": "Al(CH3CH(CH2)CH3)3 → AlH(CH3CH(CH2)CH3)2 + CH3C(CH2)CH3", "doubts": ["Some of these results are doubtful; see the notes after them."], "log10 of the calculated channels' forward rate per second at 200, 300 and 400 °C": {"ωB97M-V": [1.4, 3.6, 5.1], "PBE0-D3(BJ)": [2.2, 4.3, 5.7], "r²SCAN-D4": [3.6, 5.4, 6.4], "ωB97M(2)": [1.1, 3.3, 4.9], "CCSD(T)": [1.1, 3.3, 4.9]}, "notes_on_the_results": {"doubts": ["This molecule is one of the check's. At 140 °C and high pressure, ωB97M-V's rate for single molecules is 280 times too fast."]}}}}, "simulated_growth": {"about": "Simulated every 25 °C. Growth is the metal's atoms a nm² in the last cycle, and counts from 0.15. It's unlimited, as in chemical vapour deposition, if it's over 30 or if a dose of the precursor by itself still deposits over a quarter as much after 200 to 1,900 s of it, on the shared steps, which lack any traps or routes that this cycle's add. That deposit may then still be changing, by tenfold or more. What one reactant deposits otherwise is named at about that share, and etching is a net loss of the metal. Such rates assume an endless supply of gas. Self-limited growth needn't be saturated, since the cycle may clear the residues that stop a reactant by itself. A window is where growth is self-limited, the metal's share of the deposit is within 9 at.% of the film's, the precursor doesn't go on depositing with its residues, and no foreign solid is named. One is named only if it's favoured at the end of every dose (in unlimited growth, of the precursor's), among the elements and the incomplete set of compounds, nearly all binary, that were calculated. The face also has to hold over one atom a nm² of each of its foreign elements, even if only in whole ligands, so a solid may be favoured within a window too. Of several, the one that gains most for each of its atoms is named, though another may be more stable. Where the cycles swing, and no solid passes that test in all of them, one that passes it in over half of them is named. Wherever growth passed those tests as self-limited, up to five cycles were also run with the precursor's dose 100 times as long, and likewise with that of any co-reactant with Al or Zn. The precursor's part of a deposit is its metal, and that co-reactant's is all the rest. Unless that part was then under 4.5 atoms a nm², or under 7.5 times the usual growth, whole runs followed with the dose 10 and 100 times as long, and one that swings gives its mean. A rise from one length to the next is steep if each usual dose's length adds over 0.15 atoms a nm², and over a quarter of the usual growth. Growth doesn't count as self-limited where that part passes 45 atoms a nm² (80 for the precursor on a metal, with a co-reactant of Si or B, or with one of Al or Zn where the precursor alone deposits under 0.15) with or after a steep rise, even if it then levels off. Where the hundredfold dose gave under 45, but over 13.5 and over 22.5 times the usual growth, a dose 1,000 times as long was run too, which counts only if its own rise is steep. All those runs start from the clean face, which a longer dose can poison sooner, so a rise can be missed. The amounts are given up to 400 °C, and not for the further runs. All four functionals put every checked deposition from a halide, a carbonyl or RuO4 too far uphill, by about half of its enthalpy's mean size, so a lack of growth, or etching, may be false even where they agree.", "doubt": "Any metal from the precursor by itself grows at this compound face's rates, though it would soon cover the face, so such growth may be false. As the precursor lands, a ligand already lets go of much of its hold on the metal, so its binding includes that, and its first barriers aren't those of the whole molecule. Whether a search finds such a form is partly chance, and can make similar precursors' binding differ by over 2 eV. The precursor's carbon has no sink in the model's main runs, so any that stays shuts the face, and limits the growth by assumption. A lack of deposition by the precursor alone, or a window's upper end, is therefore no sign that it's stable. In the other limit, if its carbon can also become graphite with no barrier, which may be too easy, the precursor alone first goes on depositing at 225 °C in rev-vdW-DF2. Only bare C atoms and chains become graphite, so any other fragments can jam the face, and delay that by over 100 K. Growth counts as self-limited at 550 °C in RPBE, though it's unlimited at a lower temperature. Only thresholds tell the two apart, so it may still rise in step with the dose. At 200 °C in rev-vdW-DF2, where no growth is given, Ni starts to deposit within 200 more cycles, though perhaps not as the pure film. A functional was run so long at one temperature at most, so growth may start late at others too. At 225 to 250 °C in rev-vdW-DF2; 225 to 250 and 400 °C in optB88-vdW the cycles don't settle, but swing, and their mean is given. Such swings need the model's uniform layer, and may not be real. In rev-vdW-DF2 at 225 to 275 and 325 to 400 °C a dose converts or removes nearly all of the main solid in the one layer within reach, so with a deeper reach it might go on. Near or below the simulated amounts of O*, DFT's layers rebuild the face or react, so their saturation is unsure, and a real face may go on reacting.", "rev-vdW-DF2": {"outcomes": {"50 to 150 °C": "no growth of Ni2Al3, with solid Al2O3 favoured; the co-reactant by itself, from the clean face, goes on depositing its own metal", "175 °C": "no growth of Ni2Al3, with solid AlN favoured; the co-reactant by itself, from the clean face, goes on depositing its own metal", "200 °C": "no growth of Ni2Al3, with solid C favoured; the co-reactant by itself, from the clean face, goes on depositing its own metal", "225 to 275 °C": "growth, with solid C favoured; a dose converts or removes nearly all of the main solid within reach, so the amounts may depend on that assumed depth; the co-reactant by itself, from the clean face, goes on depositing its own metal", "300 °C": "growth, with solid C favoured; the co-reactant by itself, from the clean face, goes on depositing its own metal", "325 to 450 °C": "growth, with solid C favoured; a dose converts or removes nearly all of the main solid within reach, so the amounts may depend on that assumed depth; the co-reactant by itself, from the clean face, goes on depositing its own metal", "475 °C": "growth, with solid C favoured; the co-reactant by itself, from the clean face, goes on depositing its own metal", "500 °C": "growth, with solid C favoured; a dose converts or removes nearly all of the main solid within reach, so the amounts may depend on that assumed depth; the co-reactant by itself, from the clean face, goes on depositing its own metal", "525 to 650 °C": "no growth of Ni2Al3, with solid AlN favoured; the co-reactant by itself, from the clean face, goes on depositing its own metal"}, "°C": [100, 150, 200, 250, 300, 350, 400], "Ni in a cycle": [0, 0.055, 0.057, 2.4, 3.2, 5.7, 3.2], "Al in a cycle": [0, 0.076, 0.026, 3.2, 3.6, 7.9, 4.8], "Ni from the precursor alone, with no sink for its carbon": [0, 0.018, 0.011, 0.32, 0.053, 0.023, 0.068], "the same if its residues can form solids": [0, 0.018, 0.011, 0.3, 0.038, 0.023, 0.1], "Ni from the precursor alone, if its residues can form solids, and its carbon graphite, with no barrier": [0, 0.018, 0.023, 1.5, 0.17, 0.023, 0.1], "atoms from Al(CH3CH(CH2)CH3)3 alone, in one dose after a long exposure of the clean face": [84, 1900, 28000, 59000, 58000, 180000, 470000], "still_changing_in_the_last_cycle": "150 to 200, 275 to 400 and 525 to 575 °C", "earlier_cycles_that_did_grow_where_the_last_doesn't,_if_ten_or_more": {"150 °C": 17, "200 °C": 25}, "where_the_layer_swings_from_cycle_to_cycle_so_that_the_last_ones'_mean_is_given": "225 to 250 and 425 to 500 °C", "C left in broken ligands by its first dose": [0, 0, 3.8, 10, 10, 8.0, 1.5], "at_200_°C_where_the_cycles_give_no_growth": {"left_on_each_nm2": {"O*": 13, "Al*": 4.9, "Al(dmap)*": 2.6, "CH*": 0.1}, "Ni in a cycle, as the mean of the last 20 of 200 more": 0.38, "most_limiting_step": "dmap* → CH3N(CH3)CH2C(CH3)O* + H*, in the dose and purge of Ni(dmap)2. Made ten times faster both ways, it raises the growth a few cycles later from 0.054 to 0.33, the most of 5 tried that pile up no residue. Over the last 20 of 200 more cycles the mean growth is 1.7 with that haste, and 0.38 without."}}, "r²SCAN+rVV10": {"outcomes": {"50 °C": "growth, off the film's composition; the co-reactant by itself, from the clean face, goes on depositing its own metal", "75 to 150 °C": "no growth of Ni2Al3, with solid Al2O3 favoured; the co-reactant by itself, from the clean face, goes on depositing its own metal", "175 to 225 °C": "no growth of Ni2Al3, with solid AlN favoured; the co-reactant by itself, from the clean face, goes on depositing its own metal", "250 °C": "the cycles deposit an excess of the co-reactant's metal, with solid C favoured; the co-reactant by itself, from the clean face, goes on depositing its own metal", "275 °C": "growth, with solid C favoured; a dose converts or removes nearly all of the main solid within reach, so the amounts may depend on that assumed depth; the co-reactant by itself, from the clean face, goes on depositing its own metal", "300 to 325 °C": "growth, with solid C favoured; the co-reactant by itself, from the clean face, goes on depositing its own metal", "350 to 375 °C": "growth, with solid C favoured; a dose converts or removes nearly all of the main solid within reach, so the amounts may depend on that assumed depth; the co-reactant by itself, from the clean face, goes on depositing its own metal", "400 °C": "no growth of Ni2Al3, with solid C favoured; the co-reactant by itself, from the clean face, goes on depositing its own metal", "425 to 500 °C": "growth, with solid C favoured; the co-reactant by itself, from the clean face, goes on depositing its own metal", "525 °C": "growth, off the film's composition, with solid C favoured; the co-reactant by itself, from the clean face, goes on depositing its own metal", "550 to 575 °C": "unlimited growth, off the film's composition, with solid C favoured; a dose converts or removes nearly all of the main solid within reach, so the amounts may depend on that assumed depth; the co-reactant by itself, from the clean face, goes on depositing its own metal", "600 to 650 °C": "the cycles deposit an excess of the co-reactant's metal, off the film's composition, with solid Al2O3 favoured; the co-reactant by itself, from the clean face, goes on depositing its own metal"}, "°C": [100, 150, 200, 250, 300, 350, 400], "Ni in a cycle": [0, 0.011, 0.0086, 0.088, 1.5, 1.5, 0.018], "Al in a cycle": [0, 0.0063, 0.0093, 2.0, 1.7, 1.9, 0.011], "Ni from the precursor alone, with no sink for its carbon": [-0.012, 0.017, 0.028, 0.086, 0.0091, 0.0094, 0.017], "Ni from the precursor alone, if its residues can form solids, and its carbon graphite, with no barrier": [-0.012, 0.017, 0.028, 0.17, 0.014, 0.0094, 0.02], "atoms from Al(CH3CH(CH2)CH3)3 alone, in one dose after a long exposure of the clean face": [21, 340, 5700, 55000, 70000, 99000, 320000], "still_changing_in_the_last_cycle": "175 to 250, 300, 400 to 425, 500 to 525 and 600 to 650 °C", "earlier_cycles_that_did_grow_where_the_last_doesn't,_if_ten_or_more": {"200 °C": 64, "225 °C": 70, "400 °C": 10}, "where_the_layer_swings_from_cycle_to_cycle_so_that_the_last_ones'_mean_is_given": "550 to 575 °C", "C left in broken ligands by its first dose": [0, 0, 3.6, 10, 9.4, 5.2, 0.21]}, "optB88-vdW": {"outcomes": {"50 to 150 °C": "no growth of Ni2Al3, with solid Al2O3 favoured; the co-reactant by itself, from the clean face, goes on depositing its own metal", "175 °C": "no growth of Ni2Al3, with solid AlN favoured; the co-reactant by itself, from the clean face, goes on depositing its own metal", "200 °C": "no growth of Ni2Al3, with solid C favoured; the co-reactant by itself, from the clean face, goes on depositing its own metal", "225 to 375 °C": "growth, with solid C favoured; a dose converts or removes nearly all of the main solid within reach, so the amounts may depend on that assumed depth; the co-reactant by itself, from the clean face, goes on depositing its own metal", "400 °C": "unlimited growth, off the film's composition, with solid C favoured; the co-reactant by itself, from the clean face, goes on depositing its own metal; the precursor by itself deposits more if its residues can form Ni3C (which is unstable to its elements at 300 °C, and so stands for an impure film)", "425 °C": "growth, with solid C favoured; a dose converts or removes nearly all of the main solid within reach, so the amounts may depend on that assumed depth; the co-reactant by itself, from the clean face, goes on depositing its own metal", "450 °C": "growth, with solid C favoured; the co-reactant by itself, from the clean face, goes on depositing its own metal", "475 °C": "unlimited growth, with solid C favoured; the co-reactant by itself, from the clean face, goes on depositing its own metal", "500 °C": "growth, with solid C favoured; the co-reactant by itself, from the clean face, goes on depositing its own metal", "525 °C": "growth, with solid C favoured; a dose converts or removes nearly all of the main solid within reach, so the amounts may depend on that assumed depth; the co-reactant by itself, from the clean face, goes on depositing its own metal", "550 °C": "growth, off the film's composition, with solid Al2O3 favoured; the co-reactant by itself, from the clean face, goes on depositing its own metal", "575 to 650 °C": "no growth of Ni2Al3, with solid AlN favoured; the co-reactant by itself, from the clean face, goes on depositing its own metal"}, "°C": [100, 150, 200, 250, 300, 350, 400], "Ni in a cycle": [0, 0.12, 0.045, 1.5, 8.6, 6.4, 0.49], "Al in a cycle": [0, 0, 0.067, 2.0, 13, 9.5, 0.32], "Ni from the precursor alone, with no sink for its carbon": [0, 0.061, 0.0075, 0.12, 0.025, 0.024, 0.13], "the same if its residues can form solids": [0, 0.061, 0.0075, 0.11, 0.029, 0.024, 0.19], "Ni from the precursor alone, if its residues can form solids, and its carbon graphite, with no barrier": [0, 0.061, 0.023, 0.79, 0.03, 0.024, 0.19], "atoms from Al(CH3CH(CH2)CH3)3 alone, in one dose after a long exposure of the clean face": [52, 1000, 13000, 6100, 25000, 69000, 210000], "still_changing_in_the_last_cycle": "150 to 200, 275 to 375, 475 and 575 °C", "where_the_layer_swings_from_cycle_to_cycle_so_that_the_last_ones'_mean_is_given": "225 to 250, 400 to 425 and 500 to 525 °C", "C left in broken ligands by its first dose": [0, 0, 6.9, 11, 9.9, 5.0, 0.76], "at_200_°C_where_the_cycles_give_no_growth": {"left_on_each_nm2": {"O*": 12, "Al(dmap)*": 2.5, "Al*": 1.8, "CH2CCH*": 0.086}, "most_limiting_step": "dmap* → CH3N(CH3)CH2C(CH3)O* + H*, in the dose and purge of Ni(dmap)2. Made ten times faster both ways, it raises the growth a few cycles later from 0.045 to 2.2, the most of 11 tried that pile up no residue. Over the last 20 of 200 more cycles the mean growth is 0.3 with that haste, and -0.0037 without."}}, "RPBE": {"outcomes": {"50 to 150 °C": "no growth of Ni2Al3, with solid Al2O3 favoured", "175 °C": "no growth of Ni2Al3", "200 to 450 °C": "unlimited growth, off the film's composition, with solid C favoured", "475 to 525 °C": "unlimited growth, off the film's composition", "575 to 650 °C": "unlimited growth, off the film's composition"}, "°C": [100, 150, 200, 250, 300, 350, 400], "Ni in a cycle": [0, 0, 0.46, 1.7, 16, 160, 1100], "Al in a cycle": [0, 0, 0, 0, 0.0058, 0.011, 0.018], "Ni from the precursor alone, with no sink for its carbon": [0, 0, 0.21, 1.9, 16, 160, 1100], "Ni from the precursor alone, if its residues can form solids, and its carbon graphite, with no barrier": [0, 0, 0.21, 2.0, 17, 170, 1200], "still_changing_in_the_last_cycle": "175 and 450 to 650 °C", "C left in broken ligands by its first dose": [0, 0, 0.014, 0.62, 0.056, 0.012, 0.0064], "at_175_°C_where_the_cycles_give_no_growth": {"left_on_each_nm2": {"Ni*": 5.7, "Ni(dmap)*": 2.2, "O*": 0.34}, "most_limiting_step": "Ni(dmap)* → Ni(CH3N(CH3)CH2C(CH3)O)* + H*, in the dose and purge of Al(CH3CH(CH2)CH3)3. Made ten times faster both ways, it raises the growth a few cycles later from 0.01 to 0.13, the most of 12 tried that pile up no residue. Over the last 20 of 200 more cycles the mean growth is 0.49 with that haste, and 0.1 without."}}, "rev-vdW-DF2, if every adsorbate crowds every other": {"50 °C": "no growth of Ni2Al3, with solid Al2O3 favoured", "75 to 175 °C": "no growth of Ni2Al3, with solid Al2O3 favoured; the co-reactant by itself, from the clean face, goes on depositing its own metal", "200 to 225 °C": "no growth of Ni2Al3, with solid AlN favoured; the co-reactant by itself, from the clean face, goes on depositing its own metal", "250 to 300 °C": "no growth of Ni2Al3, with solid Al2O3 favoured; the co-reactant by itself, from the clean face, goes on depositing its own metal", "325 °C": "no growth of Ni2Al3, with solid Al2O3 favoured", "350 °C": "no growth of Ni2Al3", "375 to 650 °C": "no growth of Ni2Al3, with solid Al2O3 favoured; the co-reactant by itself, from the clean face, goes on depositing its own metal"}}, "one_simulated_cycle": {"about": "The mean of the last 31 of the 100 cycles, which swing, of rev-vdW-DF2's simulation at 225 °C, on each nm². Only the largest amounts are given.", "doses": [{"dose": "Ni(dmap)2", "gases_given_off_less_taken_up": {"Ni(dmap)2(g)": -0.54, "CH3N(CH3)CH2C(CH3)O(g)": 0.34, "H2(g)": 0.17, "Al(CH3CH(CH2)CH3)2(dmap)(g)": 0.14}, "left_after_its_purge": {"O*": 13, "Al(dmap)*": 2.5, "CH*": 0.14, "Ni*": 0.078}, "change_in_solids": {"NiAl(s)": 1.7, "Ni2Al3(s)": -0.57, "Ni3Al4(s)": -0.046}}, {"dose": "Al(CH3CH(CH2)CH3)3", "gases_given_off_less_taken_up": {"CH3C(CH2)CH3(g)": 2.9, "Al(CH3CH(CH2)CH3)3(g)": -1.5, "H2(g)": 1.5, "Al(CH3CH(CH2)CH3)2(dmap)(g)": 0.59}, "left_after_its_purge": {"O*": 13, "Al(dmap)*": 1.9, "Al*": 0.3, "Al(CH3CH(CH2)CH3)*": 0.26, "CH*": 0.14}, "change_in_solids": {"NiAl(s)": -1.5, "Ni2Al3(s)": 0.74, "Ni3Al4(s)": 0.066}}]}, "simulated_window_up_to_400_°C": {"rev-vdW-DF2": "none", "r²SCAN+rVV10": "none", "optB88-vdW": "none", "RPBE": "none", "agreement": "No functional has one.", "rev-vdW-DF2, if every adsorbate crowds every other": "none"}}